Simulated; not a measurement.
{"formula": "Sc6Ge2SeS3", "space_group": "C2/m", "property": "optical response and colour of a metal", "method": {"name": "r²SCAN", "program": "dft", "known_error": "In our tests on 21 metals, its reflectance near 633 nm missed the measured one by 4 percentage points in the median, but by 19 to 28 in copper, TiN and AuAl₂, and in an earlier test by 38 in VN."}, "notes": ["The spectrum is that of independent particles, without local fields or spin–orbit coupling. The free electrons' damping isn't calculated, but taken as 0.1 eV. The transitions between bands are smeared by 0.1 eV, and their lifetimes, which would smooth peaks and dips, are left out.", "A reflectance is a flat surface's at normal incidence, and the colour is that of its mirror reflection in daylight. They and ε are means over polarisations. The film is free-standing and has that mean ε, and the sunlight is AM1.5G. The sphere is far smaller than the wavelength, and a value for a range is a mean over photon energy.", "The lowest plasmon is taken as the first energy at which ε₁ rises through zero with an ε₂ under 2, or under 5 if that zero is sharp. The strongest peak of energy loss can lie far higher. Over 8 eV ε₁ often grazes zero, so the plasmon can be many eV wide, and another zero could have counted. Its energy hasn't been tested against measurement."], "values": {"unscreened_plasma_energy_of_free_electrons_eV": 3.8, "least_unscreened_plasma_energy_over_polarisations_eV": 3.38, "polarisation_of_plasmon_and_onset": "in the direction in which the crystal conducts best", "lowest_plasmon_eV": 18.05, "interband_onset_eV": null, "reflectance_percent": {"450 nm": 36, "550 nm": 40, "633 nm": 40, "650 nm": 40}, "permittivity_at_633_nm": {"ε1": 4.4, "ε2": 12}, "interband_ε2": {"0.5 eV": 16, "0.75 eV": 11, "1 eV": 8.7, "1.25 eV": 9.8, "1.5 eV": 10, "2 eV": 12, "3 eV": 8.4, "5 eV": 6.9}, "colour_CIELAB": {"L*": 69, "a*": -1, "b*": 4, "C*": 4}, "sunlight_absorbed_by_an_opaque_piece_percent": 57, "daylight_through_a_10_nm_film_percent": 38, "width_of_hyperbolic_range_eV": 0.0, "absorption_of_a_small_sphere_in_water_um2_per_um3": {"400 to 700 nm": 19, "700 to 1350 nm": 9.7}, "mean_interband_ε2_from_800_to_2500_nm": 11}, "structure": {"cell": {"a": 16.537, "b": 3.782, "c": 7.614, "beta": 103.23}, "sites": [["Sc", "4i", 0.1664, 0, 0.5842], ["Sc", "4i", 0.1701, 0, 0.0905], ["Sc", "4i", 0.4967, 0, 0.7364], ["Ge", "4i", 0.3331, 0, 0.6659], ["Se", "2a", 0, 0, 0], ["S", "2c", 0, 0, 0.5], ["S", "4i", 0.3358, 0, 0.1641]], "relaxed_in": "r²SCAN", "starting_structure": "a calculated one from the Alexandria database"}, "ground_state": {"method": "r²SCAN", "program": "dft", "energy_above_hull_meV_per_atom": 21, "magnetic_order": "none"}, "notes_on_the_results": {"notes": ["The free electrons' plasma energy is 3.80 eV (4.0 along b, 3.9 nearly perpendicular to the bc plane and 3.4 at 5° from c). The plasmon is given for light polarised in the direction in which the crystal conducts best. That polarisation's ε₁ first rises through zero at 1.17 eV, but with an ε₂ of 11 that is too damped to count as a plasmon. The lowest zero that is sharp, or has little loss, is the plasmon at 18.05 eV.", "Up to 8 eV, the mean ε₂ of the transitions between bands has local peaks of 18 at 0.6 eV, 12 at 1.9 eV and 7.2 at 6.3 eV. For light polarised in the direction in which the crystal conducts best, the ε₂ of the transitions between bands is already over 1 at 0.3 eV, the lowest energy that is looked at, so no onset is given. A clear window, in which it stays under 1 just above the plasmon, is looked for only where the plasmon lies under 5 eV.", "At 633 nm, depending on the polarisation, the reflectance runs from 39 to 44%, a contrast of 5 points.", "Between 0.5 and 5 eV, a small sphere of it in water absorbs with its most prominent peak at 1.00 eV, where its cross-section for each volume is 11 μm² per μm³ and ε is −2.3 + 7.2i for the polarisation that absorbs most. By 5 eV that cross-section has risen further, to 41. The sphere's plasmon needs ε₁ near −3.5 and a small ε₂.", "From 6.95 eV to 8 eV, the highest that is looked at, ε₁ is negative for one polarisation and positive for another, and that is the widest of several such stretches. But to count as hyperbolic it has to be larger in size than ε₂ in both, and no such range is 0.05 eV wide. Within that stretch it comes nearest at 7.96 eV, where ε is −0.71 + 5.2i at 43° from a and 0.23 + 5.3i at 29° from c."]}, "run_times": {"this_property": ["r²SCAN single point with independent-particle optics (12 atoms, 288 k-points, 144-point k-mesh for the optics, 163 bands, k·p interpolation between the k-points): 60 s on 16 vCPUs (AMD EPYC)."]}}